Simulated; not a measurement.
{"formula": "CsPbI3", "space_group": "Pnma", "property": "relaxed structure and ground state", "method": {"name": "AM05", "program": "VASP 6.6.1", "in_general": "The crystal is relaxed with density functional theory in VASP, a plane-wave PAW code, using AM05, a GGA functional, with spin. DFT starts from a learned potential's guess (PET-MAD or PET-OMat) where that lies near the starting structure, and from the starting structure too where the guess goes far. A few collinear magnetic orders are tried wherever a moment survives, and the relaxation keeps the starting symmetry unless such an order lowers it. All this is at 0 K, for perfectly ordered crystals, without zero-point energy, spin–orbit coupling, a Hubbard U or long-range dispersion forces. VASP gives the energies, forces and stresses, and our own optimiser moves the atoms and the cell, with the stress corrected for the finite cutoff.", "caveats": ["Spin–orbit coupling, which is left out, may narrow this gap. In our tests on 186 insulators with lead, pooled over methods from PBE and r²SCAN to hybrids and G₀W₀, it took 0.3 eV off the gap in the median, and up to 1.4.", "Two forms have this group. This is the yellow one, and the black perovskite is calculated apart."]}, "values": {"volume_Å3_per_atom": 47.0, "density_g_per_cm3": 5.09, "formation_energy_eV_per_atom": -1.004, "band_gap_eV": 2.51, "least_direct_gap_eV": 2.55, "magnetic_order": "none"}, "structure": {"cell": {"a": 10.794, "b": 4.826, "c": 18.046}, "sites": [["Cs", "4c", 0.0721, 0.25, 0.1738], ["Pb", "4c", 0.3372, 0.25, 0.9411], ["I", "4c", 0.2098, 0.25, 0.7875], ["I", "4c", 0.3355, 0.25, 0.5021], ["I", "4c", 0.4757, 0.25, 0.1078]], "relaxed_in": "AM05", "starting_structure": "a measured one from the Crystallography Open Database", "before_relaxation": {"space_group": "Pnma", "cell": {"a": 10.45, "b": 4.796, "c": 17.76}, "sites": [["Cs", "4c", 0.0843, 0.25, 0.1709], ["Pb", "4c", 0.3397, 0.25, 0.938], ["I", "4c", 0.2009, 0.25, 0.7872], ["I", "4c", 0.3367, 0.25, 0.5016], ["I", "4c", 0.4681, 0.25, 0.1145]]}}, "measured": ["Measured at 295 K: a = 10.450 Å, b = 4.796 Å and c = 17.760 Å (Straus et al., Journal of the American Chemical Society, 2019; COD 4127358). The relaxed volume is 5.6% larger. In the measured cell, the relaxed fractional coordinates put every atom within 0.15 Å of its measured place."], "notes_on_the_results": {"notes": ["Relaxed CsPbI₃: space group Pnma, 20 atoms in the primitive cell, 47.00 Å³ per atom, 5.09 g/cm³", "Neighbours: Cs has 9 I at 3.95 to 4.52 Å. Pb has 6 I at 3.09 to 3.36 Å [PbI₆ octahedron, angles 84 to 96°]. I1 has 1 Pb at 3.09 Å and 4 Cs at 3.95 Å. I2 has 2 Pb at 3.24 Å (96° apart) and 3 Cs (2 at 4.05 and 1 at 4.07 Å). I3 has 3 Pb (2 at 3.27 and 1 at 3.36 Å) and 2 Cs at 4.08 and 4.52 Å.", "Formation energy: −1.004 eV per atom, from bcc Cs (space group Im-3m), fcc Pb (space group Fm-3m) and solid I₂ (space group Cmce).", "Magnetism: no moments survive from a start with parallel spins.", "Band gap (AM05): 2.51 eV, indirect, from a point near k = (0, 0.2, 0) to the zone-boundary point k = (0.5, 0, 0.5). The least direct gap is 2.55 eV, at a point near k = (0.42, 0, 0). Spin–orbit coupling, which is left out, may narrow this gap. In our tests on 186 insulators with lead, pooled over methods from PBE and r²SCAN to hybrids and G₀W₀, it took 0.3 eV off the gap in the median, and up to 1.4. Here k is in the reciprocal axes of the conventional cell."]}, "run_times": {"this_calculation": ["VASP, AM05 single point (20 atoms, 6 k-points, spin-polarised, light settings): 1.9 min on 32 vCPUs (AMD EPYC).", "The learned potential PET-OMat, finite-difference Hessian to precondition DFT's relaxation, 2 runs (20 atoms): 11 to 13 s each on 4 vCPUs (AMD EPYC).", "VASP, AM05 relaxation, 2 runs (20 atoms): 8.0 min (6 k-points, 5 steps) and 13 min (30 k-points, 3 steps) on 32 vCPUs (AMD EPYC).", "VASP, AM05 single point with band energies (20 atoms, 12 k-points, bands at 78 k-points): 12 min on 32 vCPUs (AMD EPYC).", "Together these used 19 vCPU-hours."]}}